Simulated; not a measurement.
{"formula": "Dy5Ni2In4", "space_group": "Pbam", "property": "orbital make-up of the electronic states", "method": {"name": "r²SCAN, with Löwdin's projections of the states", "program": "our DFT code", "known_error": "In our tests on 61 crystals, our DFT code and VASP agreed within 0.05 eV on a centre and 1 point on a share nine times in ten, but another choice of orbitals often changes a share by 10 to 60% of itself, and typically moves a centre by 0.1 eV, or by 0.3 for an early metal's d and 0.7 for a metal's p."}, "notes": ["Our DFT code projects the states on free atoms' orbitals, made orthogonal by Löwdin's method, and our own script averages over energy, so counts and shares are approximate.", "A shell's centre is the mean energy of the middle 80% of its filled states, over all its element's atoms, and its marks are the means around their 10% and 90% points. Its count includes its share of the bonds, so a formally empty shell has one too.", "Energies are from the Fermi level, and states are counted down to −12 eV, or −17 for Dy 5d, In 5s and In 5p. A shell may have gaps between its marks, so its centre is a mean and needn't be a level. Weight in a distant band can pull a mark far out, and the centre too.", "Densities of states are of both spins, and are converged to about 5%, except beside narrow peaks and in dips. Those at the Fermi level are averaged over about 0.1 eV, so beside a steep edge they take in its tail.", "The rest of the states lies in shells that aren't named, such as most elements' outer s, or in no orbital, as between the atoms. Most metals' empty p shells aren't projected on, so their neighbours' counts and shares take in part of that weight.", "The d shell of Dy is wide enough to take in part of the neighbours' states, so its weight in the filled states and at the Fermi level can be too high.", "These states are calculated without spin–orbit coupling, which would split In 5p.", "The remaining notes are on the crystal's structure and ground state.", "Dy is calculated as trivalent, with its 4f electrons held in the core, so their moment and levels are left out. Its PAW file is pslibrary's, regenerated with an added f projector that was set by agreement with VASP."], "values": {"filled_shells": {"Dy 5d": {"electrons_per_atom": 2.2, "centre_eV": -2.09, "lower_mark_eV": -5.3, "upper_mark_eV": -0.4}, "Ni 3d": {"electrons_per_atom": 8.9, "centre_eV": -1.95, "lower_mark_eV": -2.6, "upper_mark_eV": -1.2}, "In 5s": {"electrons_per_atom": 1.1, "centre_eV": -5.89, "lower_mark_eV": -7.5, "upper_mark_eV": -3.0}, "In 5p": {"electrons_per_atom": 2.3, "centre_eV": -2.21, "lower_mark_eV": -5.2, "upper_mark_eV": -0.6}}, "states_at_the_fermi_level_per_eV_per_atom": 0.63, "mean_states_per_eV_per_atom_in_ranges_from_the_fermi_level": {"−1.5 to 0 eV": 0.71, "−0.3 to 0 eV": 0.47, "0 to 0.3 eV": 0.58, "0 to 1.5 eV": 0.61}, "shares_at_the_fermi_level_percent": {"Dy 5d": 58, "In 5p": 22, "Ni 3d": 8, "In 5s": 2, "the rest": 10}, "states_at_the_fermi_level_per_eV_per_atom_of_its_element": {"Dy 5d": 0.8, "Ni 3d": 0.29, "In 5s": 0.03, "In 5p": 0.38}}, "structure": {"cell": {"a": 7.918, "b": 17.843, "c": 3.585}, "sites": [["Dy", "2a", 0, 0, 0], ["Dy", "4g", 0.116, 0.4126, 0], ["Dy", "4g", 0.246, 0.2223, 0], ["Ni", "4h", 0.0243, 0.3046, 0.5], ["In", "4h", 0.0712, 0.8479, 0.5], ["In", "4h", 0.2073, 0.5705, 0.5]], "relaxed_in": "r²SCAN", "starting_structure": "a calculated one from the Materials Project"}, "ground_state": {"method": "r²SCAN", "program": "our DFT code", "energy_above_hull_meV_per_atom": 2, "magnetic_order_without_4f_moments": "none"}, "notes_on_the_results": {"notes": ["Within 1.5 eV of the Fermi level the density of states, per eV and atom and averaged over about 0.1 eV, is highest (1.12) at −1.35 eV. It stays above half of that from −2.88 to −0.68 eV, which reaches beyond those 1.5 eV. Within 1.5 eV of the Fermi level it is lowest (0.43) at −0.20 eV."]}, "run_times": {"this_property": ["Our DFT code, r²SCAN single point with density of states (22 atoms, 150 k-points, 648-point k-mesh for the density of states): 1.8 min on 16 vCPUs (Intel Xeon)."]}}